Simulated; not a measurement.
{"formula": "Fe", "space_group": "Im-3m", "property": "sound speeds, the Debye temperature, and rough estimates of the thermal conductivity", "method": {"name": "Christoffel's equation for sound, starting from the crystal as relaxed in r²SCAN", "program": "VASP 6.6.1", "run_in": "r²SCAN", "by_quantity": ["Debye temperature, longitudinal speed of sound, transverse speed of sound: r²SCAN, from the elastic constants"], "in_general": "The elastic constants, from strained cells in the ground state's own method, give the speeds and the Debye temperature. Cahill's model gives the conductivity of a glass, and Slack's formula a rough one for the crystal, with no scattering calculated and the anharmonicity guessed from Poisson's ratio. In our test on 51 measured crystals, with r²SCAN's elastic constants, Slack's was typically off by a factor of 2.6, either way. The ground state's own program gives the stresses. Our own scripts fit the elastic constants to them, and apply the published formulas."}, "structure": {"cell": {"a": 2.861}, "sites": [["Fe", "2a", 0, 0, 0]], "relaxed_in": "r²SCAN", "starting_structure": "a measured one from the Crystallography Open Database"}, "values": {"longitudinal_sound_speed_of_a_polycrystal_in_km/s": 5.81, "shear_sound_speed_of_a_polycrystal_in_km/s": 2.9, "Debye_mean_of_the_sound_speeds_in_km/s": 3.2, "highest_sound_speed_in_any_direction_in_km/s": 6.31, "lowest_sound_speed_in_any_direction_in_km/s": 2.1, "acoustic_impedance_of_a_polycrystal_in_MRayl": 46.0, "Debye_temperature_from_the_elastic_constants_in_K": 419, "least_lattice_thermal_conductivity_at_300_K_by_Cahill's_model_in_W/(m_K)": 1.07, "lattice_thermal_conductivity_at_300_K_by_Slack's_formula_in_W/(m_K)": null}, "notes_on_the_results": {"notes": ["Sound, from the elastic constants by VASP's r²SCAN: in a polycrystal 5.81 km/s lengthwise and 2.90 in shear, from a bulk modulus of 179 GPa, a shear modulus of 66.5 GPa and a density of 7.92 g/cm³. Its acoustic impedance is 46.0 MRayl.", "The three waves' speeds in km/s are 5.34, 3.59 and 3.59 along a. Over all directions they range from 2.10 to 6.31.", "Debye temperature: 419 K, from a mean speed of 3.20 km/s, which is over the single crystal's directions and weights the slowest waves most.", "Cahill's model gives 1.07 W/(m K) at 300 K for the conductivity that its lattice would have as a glass, which is roughly the least that it could have.", "In r²SCAN it is a metal, whose electrons carry and scatter heat, so Slack's estimate is left out."]}, "run_times": {"this_calculation": ["The learned potential PET-OMat, finite-difference Hessian to precondition DFT's relaxation, 3 runs (1 atom): 1 s each on 4 vCPUs (AMD EPYC), summing to 3 s.", "VASP, r²SCAN relaxation in a fixed cell for the elastic constants (1 atom, 33×33×33 k-mesh, spin-polarised, 1 step): 6.2 min on 32 vCPUs (AMD EPYC).", "VASP, r²SCAN relaxation in a fixed cell for the elastic constants, 2 runs (1 atom, 33×33×33 k-mesh, spin-polarised, 1 step): 1.8 to 11 min each on 16 vCPUs.", "Together these used 6.8 vCPU-hours."]}}